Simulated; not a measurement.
{"formula": "Na3SrB5O10", "space_group": "P-1", "property": "infrared spectrum", "method": {"name": "r²SCAN, from the harmonic vibrations at Γ and the Born charges", "program": "dft", "known_error": "In our tests of r²SCAN on 200 measured infrared and Raman lines of 41 crystals, half of the frequencies were within 1.6% and nine in ten within 7%, soft ones worst, but no intensity was compared with a measurement."}, "notes": ["By symmetry, the optical modes are 57Ag, seen in Raman spectra alone; and 54Au, seen in infrared spectra alone.", "Only a few kinds of bond are examined in naming a mode's motion, so it may also stretch others.", "The lines are at their harmonic, transverse frequencies. Stability away from Γ wasn't calculated. Intensities are areas, averaged over directions and for a mole of the formula as it's written. A relative one has the largest as 100, and is null where symmetry forbids the line. Only the main shares of the kinetic energy are given.", "The remaining notes are on the crystal's structure and ground state.", "The gap in r²SCAN is typically 20 to 30% too narrow, by our tests."], "values": {"infrared_active_lines": 54, "strongest_line_cm-1": 1237, "its_intensity_km_per_mol": 2267, "total_intensity_km_per_mol": 12628, "highest_polar_longitudinal_frequency_cm-1": 1521, "lines": [{"frequency_cm-1": 51, "symmetry": "Au", "relative_intensity": 2, "raman_active": false, "kinetic_energy": "Na 82%"}, {"frequency_cm-1": 64, "symmetry": "Ag", "relative_intensity": null, "raman_active": true, "kinetic_energy": "O 49%, Sr 24%, Na 17%"}, {"frequency_cm-1": 74, "symmetry": "Ag", "relative_intensity": null, "raman_active": true, "kinetic_energy": "O 53%, Na 28%"}, {"frequency_cm-1": 90, "symmetry": "Ag", "relative_intensity": null, "raman_active": true, "kinetic_energy": "O 52%, Sr 22%"}, {"frequency_cm-1": 94, "symmetry": "Au", "relative_intensity": 0, "raman_active": false, "kinetic_energy": "O 54%, Sr 25%"}, {"frequency_cm-1": 95, "symmetry": "Ag", "relative_intensity": null, "raman_active": true, "kinetic_energy": "O 44%, Na 27%, Sr 18%"}, {"frequency_cm-1": 102, "symmetry": "Ag", "relative_intensity": null, "raman_active": true, "kinetic_energy": "O 57%, B 19%, Na 17%"}, {"frequency_cm-1": 106, "symmetry": "Au", "relative_intensity": 0, "raman_active": false, "kinetic_energy": "O 66%, Na 19%"}, {"frequency_cm-1": 110, "symmetry": "Ag", "relative_intensity": null, "raman_active": true, "kinetic_energy": "Na 50%, Sr 32%, O 17%"}, {"frequency_cm-1": 111, "symmetry": "Au", "relative_intensity": 0, "raman_active": false, "kinetic_energy": "O 64%, Na 26%"}, {"frequency_cm-1": 121, "symmetry": "Ag", "relative_intensity": null, "raman_active": true, "kinetic_energy": "Na 39%, O 37%, Sr 17%"}, {"frequency_cm-1": 121, "symmetry": "Au", "relative_intensity": 0, "raman_active": false, "kinetic_energy": "Na 42%, O 29%, Sr 24%"}, {"frequency_cm-1": 123, "symmetry": "Ag", "relative_intensity": null, "raman_active": true, "kinetic_energy": "O 49%, Na 41%"}, {"frequency_cm-1": 130, "symmetry": "Au", "relative_intensity": 0, "raman_active": false, "kinetic_energy": "O 53%, Na 38%"}, {"frequency_cm-1": 132, "symmetry": "Ag", "relative_intensity": null, "raman_active": true, "kinetic_energy": "O 50%, Sr 29%"}, {"frequency_cm-1": 136, "symmetry": "Au", "relative_intensity": 0, "raman_active": false, "kinetic_energy": "O 60%, Na 18%"}, {"frequency_cm-1": 137, "symmetry": "Ag", "relative_intensity": null, "raman_active": true, "kinetic_energy": "O 44%, Na 31%, Sr 15%"}, {"frequency_cm-1": 140, "symmetry": "Ag", "relative_intensity": null, "raman_active": true, "kinetic_energy": "Na 45%, Sr 27%, O 25%"}, {"frequency_cm-1": 140, "symmetry": "Au", "relative_intensity": 4, "raman_active": false, "kinetic_energy": "Na 47%, Sr 27%, O 22%"}, {"frequency_cm-1": 150, "symmetry": "Au", "relative_intensity": 3, "raman_active": false, "kinetic_energy": "O 38%, Sr 34%, Na 22%"}, {"frequency_cm-1": 152, "symmetry": "Ag", "relative_intensity": null, "raman_active": true, "kinetic_energy": "Na 43%, O 39%"}, {"frequency_cm-1": 158, "symmetry": "Ag", "relative_intensity": null, "raman_active": true, "kinetic_energy": "O 58%, Na 28%"}, {"frequency_cm-1": 159, "symmetry": "Au", "relative_intensity": 0, "raman_active": false, "kinetic_energy": "O 52%, Na 38%"}, {"frequency_cm-1": 172, "symmetry": "Au", "relative_intensity": 4, "raman_active": false, "kinetic_energy": "Na 63%, O 27%"}, {"frequency_cm-1": 173, "symmetry": "Ag", "relative_intensity": null, "raman_active": true, "kinetic_energy": "O 50%, Na 38%"}, {"frequency_cm-1": 179, "symmetry": "Ag", "relative_intensity": null, "raman_active": true, "kinetic_energy": "Na 46%, O 44%"}, {"frequency_cm-1": 185, "symmetry": "Au", "relative_intensity": 2, "raman_active": false, "kinetic_energy": "Na 59%, O 30%"}, {"frequency_cm-1": 187, "symmetry": "Ag", "relative_intensity": null, "raman_active": true, "kinetic_energy": "O 41%, Na 34%, Sr 18%"}, {"frequency_cm-1": 193, "symmetry": "Au", "relative_intensity": 1, "raman_active": false, "kinetic_energy": "O 60%, Na 28%"}, {"frequency_cm-1": 200, "symmetry": "Ag", "relative_intensity": null, "raman_active": true, "kinetic_energy": "O 52%, Na 29%"}, {"frequency_cm-1": 200, "symmetry": "Au", "relative_intensity": 3, "raman_active": false, "kinetic_energy": "O 45%, Na 27%, Sr 22%"}, {"frequency_cm-1": 210, "symmetry": "Ag", "relative_intensity": null, "raman_active": true, "kinetic_energy": "O 47%, Na 46%"}, {"frequency_cm-1": 212, "symmetry": "Au", "relative_intensity": 3, "raman_active": false, "kinetic_energy": "O 59%, Na 36%"}, {"frequency_cm-1": 213, "symmetry": "Ag", "relative_intensity": null, "raman_active": true, "kinetic_energy": "Na 51%, O 42%"}, {"frequency_cm-1": 217, "symmetry": "Au", "relative_intensity": 3, "raman_active": false, "kinetic_energy": "O 48%, Na 32%"}, {"frequency_cm-1": 221, "symmetry": "Au", "relative_intensity": 13, "raman_active": false, "kinetic_energy": "Na 43%, O 36%"}, {"frequency_cm-1": 222, "symmetry": "Ag", "relative_intensity": null, "raman_active": true, "kinetic_energy": "O 45%, Na 39%"}, {"frequency_cm-1": 226, "symmetry": "Au", "relative_intensity": 3, "raman_active": false, "kinetic_energy": "Na 51%, O 36%"}, {"frequency_cm-1": 236, "symmetry": "Au", "relative_intensity": 3, "raman_active": false, "kinetic_energy": "Na 62%, O 30%"}, {"frequency_cm-1": 236, "symmetry": "Ag", "relative_intensity": null, "raman_active": true, "kinetic_energy": "Na 66%, O 25%"}, {"frequency_cm-1": 255, "symmetry": "Ag", "relative_intensity": null, "raman_active": true, "kinetic_energy": "Na 58%, O 27%"}, {"frequency_cm-1": 256, "symmetry": "Au", "relative_intensity": 9, "raman_active": false, "kinetic_energy": "O 60%, Na 30%"}, {"frequency_cm-1": 261, "symmetry": "Ag", "relative_intensity": null, "raman_active": true, "kinetic_energy": "O 70%, Na 21%"}, {"frequency_cm-1": 288, "symmetry": "Ag", "relative_intensity": null, "raman_active": true, "kinetic_energy": "Na 50%, O 45%"}, {"frequency_cm-1": 291, "symmetry": "Au", "relative_intensity": 2, "raman_active": false, "kinetic_energy": "O 49%, Na 42%"}, {"frequency_cm-1": 314, "symmetry": "Ag", "relative_intensity": null, "raman_active": true, "kinetic_energy": "O 70%, B 15%", "motion": "bends B₅O₁₀ groups"}, {"frequency_cm-1": 322, "symmetry": "Au", "relative_intensity": 0, "raman_active": false, "kinetic_energy": "O 73%, B 17%", "motion": "bends B₅O₁₀ groups"}, {"frequency_cm-1": 368, "symmetry": "Au", "relative_intensity": 0, "raman_active": false, "kinetic_energy": "O 91%", "motion": "bends B₅O₁₀ groups"}, {"frequency_cm-1": 371, "symmetry": "Au", "relative_intensity": 0, "raman_active": false, "kinetic_energy": "O 89%", "motion": "bends B₅O₁₀ groups"}, {"frequency_cm-1": 373, "symmetry": "Ag", "relative_intensity": null, "raman_active": true, "kinetic_energy": "O 89%", "motion": "bends B₅O₁₀ groups"}, {"frequency_cm-1": 376, "symmetry": "Ag", "relative_intensity": null, "raman_active": true, "kinetic_energy": "O 91%", "motion": "bends B₅O₁₀ groups"}, {"frequency_cm-1": 387, "symmetry": "Au", "relative_intensity": 2, "raman_active": false, "kinetic_energy": "O 93%", "motion": "bends B₅O₁₀ groups"}, {"frequency_cm-1": 387, "symmetry": "Ag", "relative_intensity": null, "raman_active": true, "kinetic_energy": "O 94%", "motion": "bends B₅O₁₀ groups"}, {"frequency_cm-1": 390, "symmetry": "Au", "relative_intensity": 0, "raman_active": false, "kinetic_energy": "O 90%", "motion": "bends B₅O₁₀ groups"}, {"frequency_cm-1": 393, "symmetry": "Ag", "relative_intensity": null, "raman_active": true, "kinetic_energy": "O 91%", "motion": "bends B₅O₁₀ groups"}, {"frequency_cm-1": 419, "symmetry": "Au", "relative_intensity": 3, "raman_active": false, "kinetic_energy": "O 94%", "motion": "bends B₅O₁₀ groups"}, {"frequency_cm-1": 425, "symmetry": "Ag", "relative_intensity": null, "raman_active": true, "kinetic_energy": "O 96%", "motion": "bends B₅O₁₀ groups"}, {"frequency_cm-1": 468, "symmetry": "Au", "relative_intensity": 0, "raman_active": false, "kinetic_energy": "O 80%, B 20%", "motion": "bends B₅O₁₀ groups"}, {"frequency_cm-1": 469, "symmetry": "Ag", "relative_intensity": null, "raman_active": true, "kinetic_energy": "O 80%, B 19%", "motion": "bends B₅O₁₀ groups"}, {"frequency_cm-1": 474, "symmetry": "Au", "relative_intensity": 0, "raman_active": false, "kinetic_energy": "O 79%, B 20%", "motion": "bends B₅O₁₀ groups"}, {"frequency_cm-1": 476, "symmetry": "Ag", "relative_intensity": null, "raman_active": true, "kinetic_energy": "O 79%, B 20%", "motion": "bends B₅O₁₀ groups"}, {"frequency_cm-1": 509, "symmetry": "Au", "relative_intensity": 0, "raman_active": false, "kinetic_energy": "O 79%, B 20%", "motion": "bends B₅O₁₀ groups"}, {"frequency_cm-1": 514, "symmetry": "Ag", "relative_intensity": null, "raman_active": true, "kinetic_energy": "O 79%, B 20%", "motion": "bends B₅O₁₀ groups"}, {"frequency_cm-1": 562, "symmetry": "Ag", "relative_intensity": null, "raman_active": true, "kinetic_energy": "O 75%, B 25%", "motion": "bends B₅O₁₀ groups"}, {"frequency_cm-1": 564, "symmetry": "Au", "relative_intensity": 0, "raman_active": false, "kinetic_energy": "O 75%, B 24%", "motion": "bends B₅O₁₀ groups"}, {"frequency_cm-1": 624, "symmetry": "Ag", "relative_intensity": null, "raman_active": true, "kinetic_energy": "O 61%, B 39%", "motion": "bends B₅O₁₀ groups"}, {"frequency_cm-1": 624, "symmetry": "Au", "relative_intensity": 0, "raman_active": false, "kinetic_energy": "O 60%, B 39%", "motion": "bends B₅O₁₀ groups"}, {"frequency_cm-1": 633, "symmetry": "Ag", "relative_intensity": null, "raman_active": true, "kinetic_energy": "O 60%, B 40%", "motion": "bends B₅O₁₀ groups"}, {"frequency_cm-1": 634, "symmetry": "Au", "relative_intensity": 1, "raman_active": false, "kinetic_energy": "O 60%, B 40%", "motion": "bends B₅O₁₀ groups"}, {"frequency_cm-1": 693, "symmetry": "Ag", "relative_intensity": null, "raman_active": true, "kinetic_energy": "B 84%, O 15%", "motion": "bends B₅O₁₀ groups"}, {"frequency_cm-1": 694, "symmetry": "Ag", "relative_intensity": null, "raman_active": true, "kinetic_energy": "B 84%, O 16%", "motion": "bends B₅O₁₀ groups"}, {"frequency_cm-1": 698, "symmetry": "Au", "relative_intensity": 2, "raman_active": false, "kinetic_energy": "B 82%, O 18%", "motion": "bends B₅O₁₀ groups"}, {"frequency_cm-1": 708, "symmetry": "Au", "relative_intensity": 4, "raman_active": false, "kinetic_energy": "B 77%, O 23%", "motion": "bends B₅O₁₀ groups"}, {"frequency_cm-1": 714, "symmetry": "Au", "relative_intensity": 5, "raman_active": false, "kinetic_energy": "B 74%, O 26%", "motion": "bends B₅O₁₀ groups"}, {"frequency_cm-1": 721, "symmetry": "Au", "relative_intensity": 9, "raman_active": false, "kinetic_energy": "B 72%, O 27%", "motion": "bends B₅O₁₀ groups"}, {"frequency_cm-1": 735, "symmetry": "Ag", "relative_intensity": null, "raman_active": true, "kinetic_energy": "B 51%, O 49%", "motion": "bends B₅O₁₀ groups"}, {"frequency_cm-1": 737, "symmetry": "Ag", "relative_intensity": null, "raman_active": true, "kinetic_energy": "B 65%, O 35%", "motion": "bends B₅O₁₀ groups"}, {"frequency_cm-1": 754, "symmetry": "Au", "relative_intensity": 4, "raman_active": false, "kinetic_energy": "O 89%"}, {"frequency_cm-1": 754, "symmetry": "Ag", "relative_intensity": null, "raman_active": true, "kinetic_energy": "O 72%, B 28%"}, {"frequency_cm-1": 760, "symmetry": "Au", "relative_intensity": 1, "raman_active": false, "kinetic_energy": "O 96%", "motion": "stretches B–O symmetrically"}, {"frequency_cm-1": 764, "symmetry": "Ag", "relative_intensity": null, "raman_active": true, "kinetic_energy": "O 88%"}, {"frequency_cm-1": 780, "symmetry": "Au", "relative_intensity": 11, "raman_active": false, "kinetic_energy": "O 69%, B 31%", "motion": "bends B₅O₁₀ groups"}, {"frequency_cm-1": 783, "symmetry": "Ag", "relative_intensity": null, "raman_active": true, "kinetic_energy": "O 70%, B 30%", "motion": "bends B₅O₁₀ groups"}, {"frequency_cm-1": 926, "symmetry": "Au", "relative_intensity": 17, "raman_active": false, "kinetic_energy": "B 50%, O 50%", "motion": "stretches B–O"}, {"frequency_cm-1": 929, "symmetry": "Ag", "relative_intensity": null, "raman_active": true, "kinetic_energy": "B 51%, O 49%", "motion": "stretches B–O"}, {"frequency_cm-1": 941, "symmetry": "Au", "relative_intensity": 6, "raman_active": false, "kinetic_energy": "O 65%, B 35%", "motion": "stretches B–O"}, {"frequency_cm-1": 941, "symmetry": "Ag", "relative_intensity": null, "raman_active": true, "kinetic_energy": "O 82%, B 18%", "motion": "stretches B–O"}, {"frequency_cm-1": 946, "symmetry": "Au", "relative_intensity": 2, "raman_active": false, "kinetic_energy": "O 81%, B 19%", "motion": "stretches B–O"}, {"frequency_cm-1": 948, "symmetry": "Ag", "relative_intensity": null, "raman_active": true, "kinetic_energy": "O 64%, B 36%", "motion": "stretches B–O"}, {"frequency_cm-1": 1024, "symmetry": "Au", "relative_intensity": 27, "raman_active": false, "kinetic_energy": "O 66%, B 34%", "motion": "stretches B–O"}, {"frequency_cm-1": 1028, "symmetry": "Ag", "relative_intensity": null, "raman_active": true, "kinetic_energy": "O 81%, B 19%", "motion": "stretches B–O"}, {"frequency_cm-1": 1037, "symmetry": "Au", "relative_intensity": 18, "raman_active": false, "kinetic_energy": "O 70%, B 30%", "motion": "stretches B–O antisymmetrically"}, {"frequency_cm-1": 1040, "symmetry": "Ag", "relative_intensity": null, "raman_active": true, "kinetic_energy": "O 58%, B 42%", "motion": "stretches B–O antisymmetrically"}, {"frequency_cm-1": 1068, "symmetry": "Au", "relative_intensity": 16, "raman_active": false, "kinetic_energy": "O 57%, B 43%", "motion": "stretches B–O antisymmetrically"}, {"frequency_cm-1": 1071, "symmetry": "Ag", "relative_intensity": null, "raman_active": true, "kinetic_energy": "O 51%, B 49%", "motion": "stretches B–O antisymmetrically"}, {"frequency_cm-1": 1178, "symmetry": "Ag", "relative_intensity": null, "raman_active": true, "kinetic_energy": "B 67%, O 33%", "motion": "stretches B–O antisymmetrically"}, {"frequency_cm-1": 1187, "symmetry": "Au", "relative_intensity": 47, "raman_active": false, "kinetic_energy": "B 67%, O 33%", "motion": "stretches B–O antisymmetrically"}, {"frequency_cm-1": 1208, "symmetry": "Au", "relative_intensity": 55, "raman_active": false, "kinetic_energy": "B 67%, O 33%", "motion": "stretches B–O antisymmetrically"}, {"frequency_cm-1": 1210, "symmetry": "Ag", "relative_intensity": null, "raman_active": true, "kinetic_energy": "B 64%, O 36%", "motion": "stretches B–O antisymmetrically"}, {"frequency_cm-1": 1237, "symmetry": "Au", "relative_intensity": 100, "raman_active": false, "kinetic_energy": "B 74%, O 26%", "motion": "stretches B–O"}, {"frequency_cm-1": 1247, "symmetry": "Ag", "relative_intensity": null, "raman_active": true, "kinetic_energy": "B 74%, O 26%", "motion": "stretches B–O"}, {"frequency_cm-1": 1298, "symmetry": "Ag", "relative_intensity": null, "raman_active": true, "kinetic_energy": "B 66%, O 34%", "motion": "stretches B–O"}, {"frequency_cm-1": 1323, "symmetry": "Au", "relative_intensity": 0, "raman_active": false, "kinetic_energy": "B 66%, O 34%", "motion": "stretches B–O"}, {"frequency_cm-1": 1403, "symmetry": "Au", "relative_intensity": 61, "raman_active": false, "kinetic_energy": "B 72%, O 28%", "motion": "stretches B–O"}, {"frequency_cm-1": 1417, "symmetry": "Ag", "relative_intensity": null, "raman_active": true, "kinetic_energy": "B 72%, O 28%", "motion": "stretches B–O"}, {"frequency_cm-1": 1428, "symmetry": "Ag", "relative_intensity": null, "raman_active": true, "kinetic_energy": "B 71%, O 29%", "motion": "stretches B–O"}, {"frequency_cm-1": 1440, "symmetry": "Au", "relative_intensity": 72, "raman_active": false, "kinetic_energy": "B 71%, O 29%", "motion": "stretches B–O"}, {"frequency_cm-1": 1468, "symmetry": "Ag", "relative_intensity": null, "raman_active": true, "kinetic_energy": "B 73%, O 27%", "motion": "stretches B–O"}, {"frequency_cm-1": 1475, "symmetry": "Au", "relative_intensity": 32, "raman_active": false, "kinetic_energy": "B 74%, O 26%", "motion": "stretches B–O"}, {"frequency_cm-1": 1514, "symmetry": "Au", "relative_intensity": 0, "raman_active": false, "kinetic_energy": "B 72%, O 28%", "motion": "stretches B–O"}, {"frequency_cm-1": 1518, "symmetry": "Ag", "relative_intensity": null, "raman_active": true, "kinetic_energy": "B 72%, O 28%", "motion": "stretches B–O"}]}, "structure": {"cell": {"a": 7.265, "b": 7.565, "c": 9.702, "alpha": 80.89, "beta": 70.58, "gamma": 61.78}, "sites": [["Na", "2i", 0.1526, 0.4959, 0.3359], ["Na", "2i", 0.2058, 0.2822, 0.9479], ["Na", "2i", 0.2777, 0.0161, 0.6147], ["Sr", "2i", 0.213, 0.9475, 0.2751], ["B", "2i", 0.139, 0.6763, 0.5802], ["B", "2i", 0.1603, 0.7496, 0.046], ["B", "2i", 0.3032, 0.6261, 0.7865], ["B", "2i", 0.3874, 0.335, 0.636], ["B", "2i", 0.4919, 0.7713, 0.8774], ["O", "2i", 0.0127, 0.7944, 0.4981], ["O", "2i", 0.0212, 0.7781, 0.1799], ["O", "2i", 0.1579, 0.6512, 0.9376], ["O", "2i", 0.1708, 0.7504, 0.6876], ["O", "2i", 0.2341, 0.4675, 0.564], ["O", "2i", 0.3205, 0.8195, 0.0108], ["O", "2i", 0.3348, 0.1995, 0.1427], ["O", "2i", 0.4091, 0.4122, 0.7479], ["O", "2i", 0.4706, 0.6883, 0.7697], ["O", "2i", 0.4945, 0.8573, 0.3959]], "relaxed_in": "r²SCAN", "starting_structure": "a measured one from the Crystallography Open Database"}, "ground_state": {"method": "r²SCAN", "program": "dft", "energy_above_hull_meV_per_atom": 0, "magnetic_order": "none"}, "notes_on_the_results": {"notes": ["The Born charges, as means over directions and each element's atoms, are 1.10 for Na, 2.38 for Sr, 2.02 for B and −1.58 for O. A line's dipole needn't follow from the mean Born charges, since their principal values run from 0.60 to 3.07 for B and from −2.60 to −0.58 for O."]}, "run_times": {"this_property": ["r²SCAN DFPT Γ-point phonons, permittivity and Born charges with their ground state (38 atoms, 24 k-points, further k-points of its own for the field's response): 1.8 min on 16 vCPUs (Intel Xeon)."]}}